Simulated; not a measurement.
{"formula": "CuFeAtO6", "space_group": "P4_2nm", "property": "electric field gradients and quadrupole couplings", "method": {"name": "r²SCAN+U (U = 3 eV on Cu and 2.5 eV on Fe)", "program": "dft", "known_error": "In our tests on 74 crystals, none a known magnet or with a U, 83 quadrupole couplings lay typically 10% from the measured ones, but small ones can be far off, and in four salts with nearly degenerate d orbitals Fe's Mössbauer splittings were mostly 1.6 to 3 times too large."}, "notes": ["The gradients are for atoms at rest. Vzz is the tensor's principal value of largest size. A coupling is the size of eQVzz/h, for the isotope's tabulated quadrupole moment Q (Stone, IAEA, INDC(NDS)-0833, 2021). A site's number counts its element's sites in the structure's order.", "Spin–orbit coupling is left out, which can move the gradients at and beside At. In our tests it moved some heavy elements' by next to nothing, and Bi's in Bi₂Se₃ by over half.", "We haven't compared a gradient at At with measurement, so the known error doesn't cover it.", "The gradients are those of the magnetic state, whose order, uneven filling of the orbitals or slight distortion can give a site a gradient or an asymmetry that the structure's symmetry forbids. Where it makes a site's atoms differ, the largest is given. An NQR line leaves out the hyperfine field of that order, which would split it.", "The remaining notes are on the crystal's structure and ground state.", "Nearly all the compounds of At from which the hull is built are copies of like elements' compounds, so a missing competing phase is likelier than usual.", "Spin–orbit coupling, left out unless a result names it, is strong in At. In our r²SCAN tests it raised four astatides' formation energies by 0.2 eV per At atom, lowered KAtF₄'s by as much, and narrowed the astatides' gaps by up to 0.9 eV.", "r²SCAN+U can choose the wrong magnetic order, or give one to a crystal that really has none."], "caution": "Some of these results are doubtful; see the notes after them.", "structure": {"cell": {"a": 4.689, "c": 9.342}, "sites": [["Cu", "2a", 0, 0, 0], ["Fe", "2a", 0, 0, 0.3328], ["At", "2a", 0, 0, 0.6671], ["O", "4c", 0.1989, 0.1989, 0.4972], ["O", "4c", 0.1987, 0.1987, 0.8402], ["O", "4c", 0.1877, 0.1877, 0.168]], "relaxed_in": "r²SCAN+U (U = 3 eV on Cu and 2.5 eV on Fe)", "starting_structure": "a guess, made by putting other elements into another crystal's structure, with its cell estimated from like compounds, by learned potentials and a fit to DFT's volumes"}, "values": {"sites": {"Cu": {"Vzz_1e21_V_per_m2": -5.59, "asymmetry": 0.12, "Vzz_axis": "at right angles to c (towards a neighbouring O)", "isotope": "63Cu", "quadrupole_coupling_size_MHz": 29.7, "highest_NQR_line_MHz": 14.9}, "Fe": {"Vzz_1e21_V_per_m2": 2.43, "asymmetry": 0.91}, "At": {"Vzz_1e21_V_per_m2": -7.77, "asymmetry": 0.91}, "O1": {"Vzz_1e21_V_per_m2": -12.8, "asymmetry": 0.74, "isotope": "17O", "quadrupole_coupling_size_MHz": 7.91, "highest_NQR_line_MHz": 2.18}, "O2": {"Vzz_1e21_V_per_m2": -13.1, "asymmetry": 0.47, "isotope": "17O", "quadrupole_coupling_size_MHz": 8.1, "highest_NQR_line_MHz": 2.34}, "O3": {"Vzz_1e21_V_per_m2": 12.1, "asymmetry": 0.84, "isotope": "17O", "quadrupole_coupling_size_MHz": 7.51, "highest_NQR_line_MHz": 2.04}}}, "ground_state": {"method": "r²SCAN+U", "program": "dft", "energy_above_hull_meV_per_atom": 114, "magnetic_order": "antiferromagnetic"}, "notes_on_the_results": {"notes": ["Among the atoms of Cu, Vzz lies along 2 different directions.", "By Löwdin's projections, Cu's d orbitals hold 9.06 electrons, and dxy + dx²−y² − (dxz + dyz)/2 − dz² is −0.11, with z along the axis of Vzz. These counts move charge from anions to cations, so they compare only between sites with like neighbours, and to about 0.03 electron. A positive imbalance makes Vzz more positive, but uneven p orbitals, which aren't counted, often outweigh it.", "At Fe, At, O1, O2 and O3, a coarser mesh of k-points may change the gradient by up to a quarter, or by 0.04 × 10²¹ V/m² where it is small.", "Where the asymmetry is near 1, Vzz's sign and axis say little.", "The remaining notes are on the crystal's structure and ground state.", "Against the structure on which the magnetic orders were first compared, the lowest one's relaxation strains the crystal by up to 1.4% and shifts atoms by up to 0.09 Å.", "The electrons with a U may settle in several states, and this is the lowest that a search found in this cell.", "The crystal comes out as a metal with its U, which suits insulators: a U favours moments, and an order of charges or orbitals that would open a gap can be missed."]}, "run_times": {"this_property": ["r²SCAN+U single point with electric field gradients, 2 runs (18 atoms, spin-polarised): 79 s (432 k-points) and 3.6 min (968 k-points) on 16 vCPUs (Intel Xeon).", "r²SCAN+U single point (18 atoms, 432 k-points, spin-polarised): 2.2 min on 16 vCPUs (Intel Xeon).", "Together these used 1.9 vCPU-hours."]}}